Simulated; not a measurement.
{"formula": "RbMnGaF6", "space_group": "P312", "property": "magnetocrystalline anisotropy and orbital moments", "method": {"name": "r²SCAN with spin–orbit coupling, in the projected form, by second variation", "program": "dft", "known_error": "On insulators with first-row d³ or high-spin d⁵ ions in our tests, it missed the measured anisotropy by up to 0.35 meV per magnetic atom. On eight of those in the DFT code, second variation missed by up to 0.13 meV, which was half of that crystal's measured value, and gave the wrong sign for one with a tiny anisotropy. r²SCAN has no unique form for spins that can tilt. On 60 random magnets with small cells, in the DFT code but with older PAW data and coarser k-meshes, the spin–orbit part in its multicollinear form, which we trust less, differed from the projected form's by a median of 21%, and had the other sign for 6. In the projected form, second variation came within 10% of self-consistent runs for 56 of the 58 of those that had both."}, "notes": ["These values belong to the calculated collinear order, which may well not be the real one, and another order would have others.", "The anisotropy is for 0 K, and includes the dipolar energy. We haven't tested the orbital moments against measurements.", "The remaining notes are on the crystal's structure and ground state.", "In our tests on five chlorides and bromides, the gap in r²SCAN with a U was up to 1.5 eV too narrow. We have tested no fluoride, whose gap may be several eV too narrow.", "r²SCAN+U can choose the wrong magnetic order, or give one to a crystal that really has none."], "caution": "Some of these results are doubtful; see the notes after them.", "values": {"anisotropy_constant_MJ_per_m3": -0.0086, "anisotropy_energy_meV_per_magnetic_atom": -0.0082, "easy_plane_at_right_angles_to": "c", "direction_is_clear_of_the_known_error": false, "spin_magnetisation_T": 0.38, "orbital_moments_μB": {"spins along c": {"Mn": 0.002}, "spins along [1 −1 0]": {"Mn": 0.002}}}, "structure": {"cell": {"a": 5.431, "c": 5.972}, "sites": [["Rb", "1a", 0, 0, 0], ["Mn", "1d", "1/3", "2/3", 0.5], ["Ga", "1f", "2/3", "1/3", 0.5], ["F", "6l", 0.3956, 0.0305, 0.6807]], "relaxed_in": "r²SCAN+U (U = 1.7 eV on Mn)", "starting_structure": "a calculated one from the Alexandria database"}, "ground_state": {"method": "r²SCAN+U", "program": "dft", "energy_above_hull_meV_per_atom": 11, "magnetic_order": "ferromagnetic", "kind_of_order_is_decided_in_this_method": false}, "notes_on_the_results": {"notes": ["Spin–orbit coupling is added to the collinear state by second variation. In r²SCAN the spin moments within atomic spheres are Mn 4.26, F 0.03 μB. This calculation leaves out the U, so its moments and gap differ from the ground state's. Without spin–orbit coupling, and on a rough k-mesh, the gap is about 3.2 eV.", "The spins come out lying in the plane at right angles to c. Along c they cost 0.0082 meV per magnetic atom more, so K = −0.0086 MJ/m³, to within about 0.0001 from the k-points and their smearing. K is less than semilocal functionals usually miss by in an insulator, so which direction is easier isn't settled.", "In meV per magnetic atom, the energy along [1 −1 0] less that along c is made of +0.0089 from spin–orbit coupling in second variation and −0.0171 from the dipolar fields between the atoms (without a sample's shape). Half the change in each element's spin–orbit energy is Rb +0.0001, Mn +0.0014, Ga +0.0001, F +0.0068. That splits what two elements cause together equally between them, and would add up to the first part if second order were exact.", "Orbital moments are means over a site's atoms, projected on orthogonalised (Löwdin) atomic orbitals, in second variation, and positive where parallel to the atom's spin.", "The anisotropy field 2|K|/M would be 0.057 T, but no field, magnetic hardness or energy product is given as a value, since K's sign isn't settled.", "The dipolar part is summed over the spin density of the run without spin–orbit coupling. It leaves out each atom's field on itself, taking an atom to be all the points that lie nearest to it. With touching spheres as the atoms, it would be −0.0081 meV per magnetic atom, in place of −0.0171.", "In its projected form, r²SCAN sees the spin density only along the direction that is being tested, so a tilt of the spins away from that direction has no exchange field.", "The finest k-mesh has 648 points, with a smearing of 0.05 eV. The directions are compared by their free energies at that smearing. The PAW data and the cutoff, of 627 eV, are the defaults of the DFT code.", "The remaining notes are on the crystal's structure and ground state.", "The magnetic order is undecided, since the lowest states are too close to rank with confidence.", "The gap depends on the order: in r²SCAN+U and on the same k-points, another state, with opposed spins and no net moment, has a gap that is 0.14 eV wider."]}, "run_times": {"this_property": ["r²SCAN single point (9 atoms, 81 k-points, spin-polarised): 21 s on 4 vCPUs (Intel Xeon).", "NumPy and SciPy, dipolar sum over the spin density: 8 s on 4 vCPUs (Intel Xeon).", "r²SCAN single point with force-theorem magnetic anisotropy, continued from the converged state (9 atoms, 81 k-points, 648-point k-mesh for the non-self-consistent bands, spin-polarised): 1.9 min on 4 vCPUs (Intel Xeon).", "Together these used 9.6 vCPU-minutes."]}}